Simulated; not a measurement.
{"formula": "Cr5S6", "space_group": "P-31c", "property": "vacancy", "of": {"defect": "S vacancy", "charge": 0}, "method": {"name": "r²SCAN supercell, relaxed in a fixed cell", "program": "dft", "known_error": "In 25 pure metals the vacancy's energy was 0.3 eV from the measured one on average and up to 1.1 eV off; no alloy or metallic compound was checked, and of magnetic compounds only two oxides, whose O vacancies were 0.3 and 0.9 eV too high."}, "notes": ["It is in a ferrimagnetic supercell of 66 atoms that repeats every 10.4 Å.", "In the compound the chemical potential of S is at most its element's, and wherever it is lower, the vacancy costs less by as much.", "The remaining notes are on the crystal's structure and ground state.", "Without a U, r²SCAN can turn an insulating sulfide or selenide with moments into a metal, as r²SCAN did GaV₄S₈ in our tests, though most such metals had no gap in HSE06 either.", "r²SCAN can give a metal moments that are too large, or that the real one lacks, and can choose the wrong order.", "r²SCAN's large moments on Cr made several metals' volumes over 5% too large in our tests."], "caution": "The crystal's structure or ground state is in some doubt; see the notes after the results.", "values": {"formation_energy_with_its_atom_put_in_its_element_eV": 2.67, "the_same_with_no_atom_moved_eV": 2.83, "element_as": "orthorhombic S₈ (space group Fddd)", "change_of_net_moment_muB": 0.6}, "structure": {"cell": {"a": 6.026, "c": 11.624}, "sites": [["Cr", "2a", 0, 0, 0.25], ["Cr", "2b", 0, 0, 0], ["Cr", "2c", "1/3", "2/3", 0.25], ["Cr", "4f", "1/3", "2/3", -0.0075], ["S", "12i", 0.0093, 0.3382, 0.1195]], "relaxed_in": "r²SCAN", "starting_structure": "a measured one from the Crystallography Open Database"}, "ground_state": {"method": "r²SCAN", "program": "dft", "energy_above_hull_meV_per_atom": 0, "magnetic_order": "ferrimagnetic"}, "notes_on_the_results": {"notes": ["Relaxing moves the nearest atoms: 5 Cr by 0.03 Å outwards on average.", "A learned potential (PET-OMat) gave DFT its first guess, and found no other low minimum by pushing the atoms around this vacancy.", "The remaining notes are on the crystal's structure and ground state.", "The Cr ions lie on a symmetry axis and, by a rough count from the net moment, may have their d level partly filled, and no run started from a Jahn–Teller distortion that alternates from ion to ion. So r²SCAN could have missed a gap that needs such a distortion, or an order of the orbitals or charges."]}, "run_times": {"this_property": ["The learned potential PET-OMat, relaxations of a supercell with a vacancy (65 atoms, 1 defect position): 27 s on 16 vCPUs (AMD EPYC).", "r²SCAN relaxation in a fixed cell, 2 runs (18 k-points, spin-polarised, 5 steps): 1.8 min (66 atoms) and 2.5 min (65 atoms) on 16 vCPUs (AMD EPYC).", "r²SCAN single point, 4 runs (spin-polarised): from 23 s (22 atoms, 54 k-points) to 8.8 min (65 atoms, 144 k-points) on 16 vCPUs (AMD EPYC), summing to 13 min.", "Together these used 4.9 vCPU-hours.", "Its runs, timed or not, include those on the perfect crystal, but not any shared ones behind its element's energy."]}}